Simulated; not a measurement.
{"formula": "C8H12MnN10O2", "space_group": "Cc", "property": "magnetic ground state among collinear orders", "method": {"name": "r²SCAN+rVV10", "program": "dft", "known_error": "On insulators without a U in our tests, it told rightly whether a magnet has a net moment or is an antiferromagnet in 124 of 135, missed measured ordered moments by 0.4 μB on average, and gave an order to 9 of 22 that really have none. Its competing phases and elements may have used one too. Put on one zero, their energies agreed within 0.13 meV per atom in nine of ten, but about one magnetic run in fifty ended in another state."}, "notes": ["The moments are spins alone, and a site's is that within a sphere whose radius is about 0.4 of its atom's shortest bond.", "Without a U, the gap in r²SCAN+rVV10 of a compound with moments on an open d shell can be several times too narrow."], "caution": "Some of these results are doubtful; see the notes after them.", "structure": {"cell": {"a": 9.279, "b": 18.164, "c": 8.326, "beta": 114.25}, "sites": [["Mn", "4a", 0.0005, 0.1328, -0.0015], ["C", "4a", 0.0081, 0.0165, 0.6979], ["C", "4a", 0.0159, 0.442, 0.8331], ["C", "4a", 0.1566, 0.445, 0.7819], ["C", "4a", 0.2856, 0.4909, 0.913], ["C", "4a", 0.2929, 0.2326, 0.2844], ["C", "4a", 0.3386, 0.1778, 0.7339], ["C", "4a", 0.3508, 0.2274, 0.5959], ["C", "4a", 0.4854, 0.1809, 0.907], ["O", "4a", 0.2927, 0.4416, 0.3954], ["O", "4a", 0.3971, 0.2919, 0.6287], ["N", "4a", 0.0619, 0.0521, 0.2105], ["N", "4a", 0.0894, 0.0549, 0.8453], ["N", "4a", 0.1823, 0.0551, 0.3712], ["N", "4a", 0.1993, 0.0074, 0.951], ["N", "4a", 0.2079, 0.2069, 0.1216], ["N", "4a", 0.2255, 0.2573, 0.0126], ["N", "4a", 0.304, 0.1967, 0.4339], ["N", "4a", 0.3169, 0.3093, 0.1052], ["N", "4a", 0.3625, 0.2959, 0.2783], ["N", "4a", 0.3881, 0.4532, 0.0541], ["H", "4a", 0.0112, 0.2624, 0.4527], ["H", "4a", 0.0882, 0.3426, 0.3934], ["H", "4a", 0.0489, 0.4152, 0.9609], ["H", "4a", 0.1212, 0.4707, 0.6529], ["H", "4a", 0.2001, 0.3895, 0.7762], ["H", "4a", 0.2368, 0.1974, 0.7566], ["H", "4a", 0.2639, 0.1424, 0.4184], ["H", "4a", 0.3127, 0.1215, 0.6842], ["H", "4a", 0.3659, 0.3974, 0.0622], ["H", "4a", 0.4186, 0.0884, 0.2344], ["H", "4a", 0.4644, 0.1495, 1.0069], ["H", "4a", 0.4721, 0.0028, 0.3394]], "relaxed_in": "r²SCAN+rVV10", "starting_structure": "a measured one from the Crystallography Open Database"}, "values": {"magnetic_order": "antiferromagnetic", "kind_of_order_is_decided_in_this_method": true, "net_moment_μB_per_formula_unit": 0.0, "site_moments_μB": {"Mn": [4.2, -4.2]}, "list_of_orders": [{"order": "the ground state's order (spins opposed in all of the Mn–Mn pairs at 6.37 Å and all at 6.41 Å)", "energy_meV_per_magnetic_atom": -2.3}, {"order": "spins opposed in half of the Mn–Mn pairs at 6.37 Å and all at 6.41 Å", "energy_meV_per_magnetic_atom": -1.8}, {"order": "spins opposed in all of the Mn–Mn pairs at 6.37 Å and half at 6.41 Å", "energy_meV_per_magnetic_atom": -1.6}, {"order": "spins opposed in none of the Mn–Mn pairs at 6.37 Å and all at 6.41 Å", "energy_meV_per_magnetic_atom": -1.3}, {"order": "parallel spins", "energy_meV_per_magnetic_atom": 0}]}, "ground_state": {"method": "r²SCAN+rVV10", "program": "dft", "energy_above_hull_meV_per_atom": 203}, "notes_on_the_results": {"notes": ["By their coarse meshes of k-points, the list's energies can be several meV off.", "Its volume ends 7% smaller than in the measured structure from which it began.", "Spins are opposed in all of the Mn–Mn pairs at 6.37 Å and in all at 6.41 Å. The spins form alternating (010) layers, 4.3 to 4.8 Å apart. With its spins parallel, the net moment is 5.00 μB per formula unit, which counts the spin outside the spheres too.", "This is the lowest state found from 14 collinear starts. The list's distances and energies, per Mn, are from rougher runs with fewer k-points, on the structure relaxed from parallel spins. With the full k-points, and relaxed only where that promised a gain, this state lies 2.3 meV per Mn below parallel spins. Relaxing this order promised next to no gain, so its structure is the one to which the parallel start relaxed. The list leaves out further states, from −1.1 up."]}}